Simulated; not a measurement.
{"formula": "Nb3Fe8In", "space_group": "P3m1", "property": "magnetic moments under pressure", "method": {"name": "r²SCAN, from cells of slightly less and more volume with the shape and atoms relaxed, at 0 K", "program": "dft", "known_error": "In our tests of r²SCAN on three strongly magnetic metals, the net moment's fall with pressure was within 12% of the measured one in two of them, but three times too small in YFe₂, and in 29 crystals whose d ln m/d ln V was 1 or more, another meta-GGA found no magnetic order in half, and typically differed by a factor of two in the rest."}, "notes": ["The remaining notes are on the crystal's structure and ground state.", "r²SCAN puts the magnetic metals Cr, Fe and Co too low in energy beside many of their compounds, so one that has been made can seem unstable, most of all where that element is among its competing phases.", "r²SCAN can give a metal moments that are too large, or that the real one lacks, and can choose the wrong order."], "structure": {"cell": {"a": 4.903, "c": 7.975}, "sites": [["Nb", "1a", 0, 0, 0], ["Nb", "1a", 0, 0, 0.3797], ["Nb", "1b", "1/3", "2/3", 0.4935], ["Fe", "1c", "2/3", "1/3", 0.4366], ["Fe", "1c", "2/3", "1/3", 0.9362], ["Fe", "3d", 0.498, 0.502, 0.19], ["Fe", "3d", 0.8347, 0.1653, 0.6838], ["In", "1b", "1/3", "2/3", 0.8741]], "relaxed_in": "r²SCAN", "starting_structure": "a calculated one from the Alexandria database"}, "values": {"log_moment_slope_with_log_volume": 1.27, "hydrostatic_bulk_modulus_GPa": 154}, "ground_state": {"method": "r²SCAN", "program": "dft", "energy_above_hull_meV_per_atom": 25, "magnetic_order": "ferrimagnetic"}, "notes_on_the_results": {"notes": ["With 2% less and more volume (steps of 0.02 in ln V), and the shape and atoms relaxed, in the same magnetic order, the pressure changes by +3.22 and −2.95 GPa, which is a bulk modulus of 154 GPa. Each 1% of volume changes a by 0.33% and c by 0.34%.", "The integral of the spin density's size, which is 2.00 μB per atom, changes by −2.59% when squeezed and by +2.49% when stretched, so d ln m/d ln V is 1.27. The net moment changes by −0.362 and +0.336 μB per formula unit."]}, "run_times": {"this_property": ["r²SCAN relaxation in a fixed cell, 5 runs (12 atoms, 700 k-points, spin-polarised): from 27 s (2 steps) to 1.9 min (3 steps) on 16 vCPUs, summing to 4.8 min."]}}